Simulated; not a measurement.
{"formula": "Hf3Zr3AlBi2", "space_group": "P-62m", "property": "orbital make-up of the electronic states", "method": {"name": "r²SCAN, with Löwdin's projections of the states", "program": "our DFT code", "known_error": "In our tests on 61 crystals, our DFT code and VASP agreed within 0.05 eV on a centre and 1 point on a share nine times in ten, but another choice of orbitals often changes a share by 10 to 60% of itself, and typically moves a centre by 0.1 eV, or by 0.3 for an early metal's d and 0.7 for a metal's p."}, "notes": ["Our DFT code projects the states on free atoms' orbitals, made orthogonal by Löwdin's method, and our own script averages over energy, so counts and shares are approximate.", "A shell's centre is the mean energy of the middle 80% of its filled states, over all its element's atoms, and its marks are the means around their 10% and 90% points. Its count includes its share of the bonds, so a formally empty shell has one too.", "Energies are from the Fermi level, and states are counted down to −17 eV. A shell may have gaps between its marks, so its centre is a mean and needn't be a level. Weight in a distant band can pull a mark far out, and the centre too.", "Densities of states are of both spins, and are converged to about 5%, except beside narrow peaks and in dips. Those at the Fermi level are averaged over about 0.1 eV, so beside a steep edge they take in its tail.", "The rest of the states lies in shells that aren't named, such as most elements' outer s, or in no orbital, as between the atoms. Most metals' empty p shells aren't projected on, so their neighbours' counts and shares take in part of that weight.", "These states are calculated without spin–orbit coupling, which would split Bi 6p and Hf 5d."], "values": {"filled_shells": {"Hf 5d": {"electrons_per_atom": 3.1, "centre_eV": -1.67, "lower_mark_eV": -4.6, "upper_mark_eV": -0.5}, "Zr 4d": {"electrons_per_atom": 3.1, "centre_eV": -1.62, "lower_mark_eV": -4.7, "upper_mark_eV": -0.4}, "Al 3p": {"electrons_per_atom": 2.4, "centre_eV": -2.3, "lower_mark_eV": -4.6, "upper_mark_eV": -1.0}, "Bi 6s": {"electrons_per_atom": 1.6, "centre_eV": -11.89, "lower_mark_eV": -12.3, "upper_mark_eV": -10.2}, "Bi 6p": {"electrons_per_atom": 3.7, "centre_eV": -3.58, "lower_mark_eV": -5.0, "upper_mark_eV": -1.8}}, "states_at_the_fermi_level_per_eV_per_atom": 0.2, "mean_states_per_eV_per_atom_in_ranges_from_the_fermi_level": {"−1.5 to 0 eV": 0.98, "−0.3 to 0 eV": 0.42, "0 to 0.3 eV": 0.23, "0 to 1.5 eV": 0.69}, "shares_at_the_fermi_level_percent": {"Zr 4d": 63, "Hf 5d": 29, "Bi 6p": 2, "Al 3p": 1, "the rest": 5}, "states_at_the_fermi_level_per_eV_per_atom_of_its_element": {"Hf 5d": 0.17, "Zr 4d": 0.38, "Al 3p": 0.026, "Bi 6s": 0.001, "Bi 6p": 0.019}}, "structure": {"cell": {"a": 7.612, "c": 4.06}, "sites": [["Hf", "3f", 0.234, 0, 0], ["Zr", "3g", 0.6069, 0, 0.5], ["Al", "1b", 0, 0, 0.5], ["Bi", "2c", "1/3", "2/3", 0]], "relaxed_in": "r²SCAN", "starting_structure": "a calculated one from the Open Quantum Materials Database"}, "ground_state": {"method": "r²SCAN", "program": "our DFT code", "energy_above_hull_meV_per_atom": 0, "magnetic_order": "none"}, "notes_on_the_results": {"notes": ["Within 1.5 eV of the Fermi level the density of states, per eV and atom and averaged over about 0.1 eV, is highest (1.99) at +0.95 eV. It stays above half of that from +0.83 to +1.13 eV. Within 1.5 eV of the Fermi level it is lowest (0.13) at the lower end of that range."]}, "run_times": {"this_property": ["Our DFT code, r²SCAN single point with density of states (9 atoms, 324 k-points, 1,600-point k-mesh for the density of states): 29 s on 16 vCPUs (AMD EPYC)."]}}